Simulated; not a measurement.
{"formula": "BaSeO3", "space_group": "Pnma", "property": "orbital make-up of the electronic states", "method": {"name": "r²SCAN, with Löwdin's projections of the states", "program": "our DFT code", "known_error": "In our tests on 61 crystals, our DFT code and VASP agreed within 0.05 eV on a centre and 1 point on a share nine times in ten, but another choice of orbitals often changes a share by 10 to 60% of itself, and typically moves a centre by 0.1 eV, or by 0.3 for an early metal's d and 0.7 for a metal's p."}, "notes": ["Our DFT code projects the states on free atoms' orbitals, made orthogonal by Löwdin's method, and our own script averages over energy, so counts and shares are approximate.", "A shell's centre is the mean energy of the middle 80% of its filled states, over all its element's atoms, and its marks are the means around their 10% and 90% points. Its count includes its share of the bonds, so a formally empty shell has one too.", "What a shell has below the lowest energy that is counted, as in the 2s bands of N, O and F, is left out, so its count can be short.", "Energies are from the valence-band top, and states are counted down to −12 eV, or −17 for Ba 5p. A shell may have gaps between its marks, so its centre is a mean and needn't be a level. Weight in a distant band can pull a mark far out, and the centre too.", "The shares of the highest filled and the lowest empty state are means over any states that are degenerate with them. Those within 0.3 eV can differ, since a flatter band nearby can outweigh that state.", "The rest of the states lies in shells that aren't named, such as most elements' outer s, or in no orbital, as between the atoms. Most metals' empty p shells aren't projected on, so their neighbours' counts and shares take in part of that weight.", "The empty d shell of Ba is projected on for the shares, and not for the counts.", "The d shell of Ba is wide enough to take in part of the neighbours' states, so its weight in the filled states can be too high.", "These states are calculated without spin–orbit coupling, which would split Ba 5p and Se 4p.", "The remaining notes are on the crystal's structure and ground state.", "The gap in r²SCAN is typically 20 to 30% too narrow, by our tests."], "values": {"filled_shells": {"Ba 5p": {"electrons_per_atom": 5.9, "centre_eV": -10.4, "lower_mark_eV": -10.9, "upper_mark_eV": -9.2}, "Se 4p": {"electrons_per_atom": 2.2, "centre_eV": -4.59, "lower_mark_eV": -6.3, "upper_mark_eV": -1.4}, "O 2p": {"electrons_per_atom": 5.0, "centre_eV": -2.22, "lower_mark_eV": -5.7, "upper_mark_eV": -0.6}}, "shares_within_0.3_eV_of_the_valence_band_top_percent": {"O 2p": 71, "Se 4p": 13, "Ba 5d": 3, "the rest": 13}, "shares_within_0.3_eV_of_the_conduction_band_bottom_percent": {"Se 4p": 43, "O 2p": 25, "Ba 5d": 13, "the rest": 18}, "shares_of_the_highest_filled_state_percent": {"O 2p": 70, "Se 4p": 14, "Ba 5d": 2, "the rest": 13}, "shares_of_the_lowest_empty_state_percent": {"Se 4p": 43, "O 2p": 25, "Ba 5d": 13, "the rest": 19}}, "structure": {"cell": {"a": 13.129, "b": 5.657, "c": 4.711}, "sites": [["Ba", "4c", 0.1461, 0.25, 0.0324], ["Se", "4c", 0.419, 0.25, 0.9977], ["O", "4c", 0.4408, 0.25, 0.6417], ["O", "8d", 0.1616, 0.5169, 0.5361]], "relaxed_in": "r²SCAN", "starting_structure": "a calculated one from the Alexandria database"}, "ground_state": {"method": "r²SCAN", "program": "our DFT code", "energy_above_hull_meV_per_atom": 0, "magnetic_order": "none"}, "notes_on_the_results": {"notes": ["The highest energy at which Ba 5p holds most of the states is −9.31 eV, and the next band begins 3.80 eV above that."]}, "run_times": {"this_property": ["Our DFT code, r²SCAN single point with density of states, 2 runs (20 atoms, 90 k-points, 600-point k-mesh for the density of states): 33 s each on 16 vCPUs (AMD EPYC).", "Of these, the runs added for the analysis of the shells (methods run: r²SCAN) used 8.8 vCPU-minutes.", "Of these, the runs added for the analysis of the band edges (methods run: r²SCAN) used 8.8 vCPU-minutes.", "A calculation may also rest on runs that weren't added for it."]}}